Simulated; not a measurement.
{"formula": "SrEuTe2", "space_group": "R-3m", "property": "optical response and colour of a metal", "method": {"name": "r²SCAN+rVV10", "program": "dft", "known_error": "In our tests on 21 metals, its reflectance near 633 nm missed the measured one by 4 percentage points in the median, but by 19 to 28 in copper, TiN and AuAl₂, and in an earlier test by 38 in VN."}, "notes": ["The spectrum is that of independent particles, without local fields or spin–orbit coupling. The free electrons' damping isn't calculated, but taken as 0.1 eV. The transitions between bands are smeared by 0.1 eV, and their lifetimes, which would smooth peaks and dips, are left out.", "A reflectance is a flat surface's at normal incidence, and the colour is that of its mirror reflection in daylight. They and ε are means over polarisations. The film is free-standing and has that mean ε, and the sunlight is AM1.5G. The sphere is far smaller than the wavelength, and a value for a range is a mean over photon energy.", "These are the figures of the magnetic order that is given, and can change much with that order. The plasma energy and colour can be far off if the moments are false. r²SCAN+rVV10 misplaces the f levels of Eu, so the transitions from or to them are unreliable.", "The remaining notes are on the crystal's structure and ground state.", "r²SCAN can make the volume of a compound of divalent Eu 5% too small."], "caution": "Some of these results are doubtful; see the notes after them.", "values": {"unscreened_plasma_energy_of_free_electrons_eV": null, "polarisation_of_plasmon_and_onset": "none, as they are those of the mean ε", "lowest_plasmon_eV": null, "interband_onset_eV": null, "reflectance_percent": {"450 nm": 26, "550 nm": 21, "633 nm": 19, "650 nm": 19}, "permittivity_at_633_nm": {"ε1": 6.5, "ε2": 0.79}, "interband_ε2": {"0.5 eV": 3.2, "0.75 eV": 2.2, "1 eV": 1.7, "1.25 eV": 1.5, "1.5 eV": 1.4, "2 eV": 0.74, "3 eV": 3.6, "5 eV": 7.3}, "colour_CIELAB": {"L*": 53, "a*": 0, "b*": -8, "C*": 8}, "sunlight_absorbed_by_an_opaque_piece_percent": 79, "daylight_through_a_10_nm_film_percent": 83, "width_of_hyperbolic_range_eV": 0.0, "absorption_of_a_small_sphere_in_water_um2_per_um3": {"400 to 700 nm": 2.8, "700 to 1350 nm": 2.2}, "mean_interband_ε2_from_800_to_2500_nm": 1.9}, "structure": {"cell": {"a": 4.662, "c": 22.867}, "sites": [["Sr", "3a", 0, 0, 0], ["Eu", "3b", 0, 0, 0.5], ["Te", "6c", 0, 0, 0.2483]], "relaxed_in": "r²SCAN+rVV10", "starting_structure": "a calculated one from the Materials Project"}, "ground_state": {"method": "r²SCAN+rVV10", "program": "dft", "energy_above_hull_meV_per_atom": 6, "magnetic_order": "ferromagnetic", "kind_of_order_is_decided_in_this_method": false}, "notes_on_the_results": {"notes": ["In this method it is a semimetal, whose few free carriers depend on how the Fermi level is smeared. Their plasma energy comes out about 0.3 eV, which is too rough to count as a value, and the plasmon gets none either.", "Up to 8 eV, the mean ε₂ of the transitions between bands has a local peak of 9.9 at 5.6 eV. It is already over 1 at 0.3 eV, the lowest energy that is looked at, so no onset is given. But it falls under 1 higher up. Counting only energies below 5 eV, it stays there longest from 1.77 eV, and that stretch ends at 2.58 eV.", "Between 0.5 and 5 eV, a small sphere of it in water absorbs with its most prominent peak at 1.60 eV, where its cross-section for each volume is 2.5 μm² per μm³ and ε is 6.0 + 1.5i for the polarisation that absorbs most. By 5 eV that cross-section has risen further, to 30. The sphere's plasmon needs ε₁ near −3.5 and a small ε₂.", "The remaining notes are on the crystal's structure and ground state.", "The magnetic order is undecided, since the lowest states are too close to rank with confidence.", "r²SCAN puts europium's filled 4f states too high, which often closes a gap, and then makes its magnetic order unreliable. In that functional the crystal's electrons nearly fill whole bands, so the real one may well be a semiconductor.", "Spin–orbit coupling takes the ground state's density of states at the Fermi level from 0.10 to 1.10 per eV per atom. So large a change may come from a sharp peak, and is then unreliable.", "r²SCAN+rVV10 can choose the wrong magnetic order in a metal."]}, "run_times": {"this_property": ["r²SCAN+rVV10 single point with independent-particle optics (4 atoms, 1,568 k-points, 90 bands, k·p interpolation between the k-points, spin-polarised): 42 s on 16 vCPUs (AMD EPYC)."]}}